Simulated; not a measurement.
{"formula": "C6H8N6", "space_group": "C2/c", "property": "band gap", "method": {"name": "HSE06, without phonons or spin–orbit coupling, but for the values that name the coupling", "program": "dft", "known_error": "In our tests on crystals of molecules or rare-gas atoms, HSE06's gap was 2 to 4.6 eV narrower than our G₀W₀'s and 3.8 narrower than one measured band gap, though 0.3 above one edge of absorption."}, "notes": ["Coordinates of k are in the reciprocal axes of the conventional cell."], "structure": {"cell": {"a": 14.903, "b": 6.801, "c": 6.8, "beta": 92.28}, "sites": [["C", "8f", 0.0453, 0.0212, 0.0356], ["C", "8f", 0.1054, 0.3298, 0.5781], ["C", "8f", 0.1638, 0.1634, 0.1357], ["H", "8f", 0.0544, 0.3758, 0.4695], ["H", "8f", 0.0889, 0.3853, 0.7228], ["H", "8f", 0.1715, 0.3822, 0.5395], ["H", "8f", 0.2115, 0.2766, 0.1801], ["N", "8f", 0.0794, 0.2005, 0.0672], ["N", "8f", 0.1084, 0.1163, 0.5828], ["N", "8f", 0.1844, 0.0258, 0.6479]], "relaxed_in": "r²SCAN+rVV10", "starting_structure": "a measured one from the Crystallography Open Database"}, "values": {"band_gap_eV": 4.6, "gap_type": "indirect", "valence_top_at": "zone-boundary point k = (1, 0, −0.5)", "conduction_bottom_at": "zone-boundary point k = (0.5, 0.5, −0.5)", "least_direct_gap_eV": 4.72, "least_direct_gap_at": "zone-boundary point k = (0.5, 0.5, −0.5)", "band_gap_with_spin_orbit_eV": 4.6}, "ground_state": {"method": "r²SCAN+rVV10", "program": "dft", "energy_above_hull_meV_per_atom": 211, "band_gap_eV": 3.76, "magnetic_order": "none"}, "notes_on_the_results": {"notes": ["Spin–orbit coupling doesn't change the gap in r²SCAN on this structure, and so is taken not to change HSE06's.", "The remaining notes are on the crystal's structure and ground state.", "Its volume ends 5% smaller than in the measured structure from which it began. The calculation leaves out thermal and zero-point expansion."]}, "run_times": {"this_property": ["HSE06 single point with band energies (40 atoms, 18 k-points, bands at 5 k-points): 18 s on 16 vCPUs (AMD EPYC).", "r²SCAN single point (40 atoms, 36 k-points): 8 s on 4 vCPUs (AMD EPYC).", "r²SCAN single point (40 atoms, 120 k-points): 9 s on 16 vCPUs (AMD EPYC).", "r²SCAN single point with band energies, 2 runs (40 atoms, 36 k-points): 6 s (bands at 38 k-points) and 11 s (bands at 67 k-points) on 16 vCPUs (AMD EPYC).", "r²SCAN+SOC single point with band energies (40 atoms, 36 k-points, with a search for the band edges over many further k-points): 16 s on 16 vCPUs (AMD EPYC).", "Together these used 17 vCPU-minutes.", "Of these, the runs added for a study of the band edges with spin–orbit coupling (methods run: r²SCAN, r²SCAN+SOC) used 12 vCPU-minutes.", "A calculation may also rest on runs that weren't added for it."]}}